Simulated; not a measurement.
{"formula": "Ca4Pd5As5", "space_group": "Cmcm", "property": "electric field gradients and quadrupole couplings", "method": {"name": "r²SCAN", "program": "dft", "known_error": "In our tests on 74 crystals, 83 quadrupole couplings of various elements lay typically 10% from the measured ones, and within 25% four times in five, though small ones can be far off."}, "notes": ["The gradients are for atoms at rest. Vzz is the tensor's principal value of largest size. A coupling is the size of eQVzz/h, for the isotope's tabulated quadrupole moment Q (Stone, IAEA, INDC(NDS)-0833, 2021). A site's number counts its element's sites in the structure's order."], "caution": "Some of these results are doubtful; see the notes after them.", "values": {"sites": {"Ca1": {"Vzz_1e21_V_per_m2": -0.68, "asymmetry": 1.0, "isotope": "43Ca", "quadrupole_coupling_size_MHz": 0.674, "highest_NQR_line_MHz": 0.129}, "Ca2": {"Vzz_1e21_V_per_m2": 0.37, "asymmetry": 0.96, "isotope": "43Ca", "quadrupole_coupling_size_MHz": 0.364, "highest_NQR_line_MHz": 0.07}, "Pd1": {"Vzz_1e21_V_per_m2": null}, "Pd2": {"Vzz_1e21_V_per_m2": null}, "Pd3": {"Vzz_1e21_V_per_m2": null}, "Pd4": {"Vzz_1e21_V_per_m2": null}, "Pd5": {"Vzz_1e21_V_per_m2": null}, "As1": {"Vzz_1e21_V_per_m2": 5.96, "asymmetry": 0.76, "Vzz_axis": "along b (towards a neighbouring Pd)", "isotope": "75As", "quadrupole_coupling_size_MHz": 44.8, "highest_NQR_line_MHz": 24.4}, "As2": {"Vzz_1e21_V_per_m2": 17.6, "asymmetry": 0.11, "Vzz_axis": "along b (towards a neighbouring As)", "isotope": "75As", "quadrupole_coupling_size_MHz": 133, "highest_NQR_line_MHz": 66.5}, "As3": {"Vzz_1e21_V_per_m2": 19.0, "asymmetry": 0.01, "Vzz_axis": "along b (towards a neighbouring As)", "isotope": "75As", "quadrupole_coupling_size_MHz": 143, "highest_NQR_line_MHz": 71.5}, "As4": {"Vzz_1e21_V_per_m2": -7.01, "asymmetry": 0.3, "Vzz_axis": "along c", "isotope": "75As", "quadrupole_coupling_size_MHz": 52.7, "highest_NQR_line_MHz": 26.8}, "As5": {"Vzz_1e21_V_per_m2": -4.13, "asymmetry": 0.82, "Vzz_axis": "along c", "isotope": "75As", "quadrupole_coupling_size_MHz": 31.0, "highest_NQR_line_MHz": 17.1}}}, "structure": {"cell": {"a": 4.259, "b": 32.435, "c": 8.264}, "sites": [["Ca", "8f", 0, 0.1939, 0.0042], ["Ca", "8f", 0, 0.421, 0.5027], ["Pd", "4a", 0, 0, 0], ["Pd", "4c", 0, 0.12, 0.25], ["Pd", "4c", 0, 0.4999, 0.25], ["Pd", "4c", 0, 0.7336, 0.25], ["Pd", "4c", 0, 0.8792, 0.25], ["As", "4c", 0, 0.0455, 0.25], ["As", "4c", 0, 0.2687, 0.25], ["As", "4c", 0, 0.3449, 0.25], ["As", "4c", 0, 0.6572, 0.25], ["As", "4c", 0, 0.954, 0.25]], "relaxed_in": "r²SCAN", "starting_structure": "a guess, made by putting other elements into another crystal's structure, and relaxing or resizing it with learned potentials"}, "ground_state": {"method": "r²SCAN", "program": "dft", "energy_above_hull_meV_per_atom": 3, "magnetic_order": "none"}, "notes_on_the_results": {"notes": ["In 10²¹ V/m², Vzz comes out as +5.15 (asymmetry 0.27) at Pd1, +10.3 (asymmetry 0.31) at Pd2, +6.23 (asymmetry 0.76) at Pd3, +9.28 (asymmetry 0.11) at Pd4 and +11.4 (asymmetry 0.02) at Pd5. That isn't given as a value, since it's what is left of large parts that cancel, on which our codes have disagreed.", "At As1, a coarser mesh of k-points changes the gradient by 8%.", "At As4, a coarser mesh of k-points changes the gradient by 8%.", "At As5, a coarser mesh of k-points changes the gradient by 11%.", "By Löwdin's projections, As2's p orbital along the axis of Vzz holds 1.04 electrons, and the two across it 1.39 each on average; As3's p orbital along the axis of Vzz holds 1.03 electrons, and the two across it 1.39 each on average; As4's p orbital along the axis of Vzz holds 1.45 electrons, and the two across it 1.28 each on average. These counts move charge from anions to cations, so they compare only between sites with like neighbours, and to about 0.03 electron. In our tests such counts followed large changes of a gradient, but not always those of about 10%.", "At Ca1 and Ca2, a coarser mesh of k-points may change the gradient by up to a quarter, or by 0.04 × 10²¹ V/m² where it is small.", "Where the asymmetry is near 1, Vzz's sign and axis say little."]}, "run_times": {"this_property": ["r²SCAN single point with electric field gradients, 2 runs (28 atoms): 49 s (120 k-points) and 69 s (288 k-points) on 16 vCPUs (Intel Xeon).", "r²SCAN single point (28 atoms, 144 k-points): 69 s on 16 vCPUs (Intel Xeon).", "Together these used 50 vCPU-minutes."]}}